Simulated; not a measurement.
{"material": "amorphous Ge₂₅As₁₄Se₆₁", "nominal_atomic_percent": {"As": 14.0, "Ge": 25.0, "Se": 61.0}, "how_its_cells_were_made": "A learned potential (a NEP) cooled 6 melts of about 100 atoms (starting temperature 1200 K) at 0.7 K/ps, under 0.3 GPa, and another, PET-MAD, annealed them. VASP, in r²SCAN+rVV10 without spin, then relaxed each glass's atoms and volume at 0 K. The melts were cooled under a load, which was chosen to bring six trial glasses near their measured densities. So fast a quench leaves more disorder than a real glass has, and the composition may really crystallise or unmix.", "cell": "Number 1 of 6. One cell's values scatter about the glass's.", "atoms_in_the_cell": {"As": 14, "Ge": 25, "Se": 61}, "structure": {"method": "A learned potential's quench, last relaxed in r²SCAN+rVV10 by our DFT code.", "cubic_cell_side_angstrom": 14.461, "positions_angstrom": {"As": [[10.93, 1.68, 4.2], [8.03, 11.05, 1.67], [0.4, 0.69, 3.66], [4.94, 10.24, 4.76], [4.59, 7.04, 4.08], [4.79, 4.88, 8.67], [9.04, 13.61, 6.32], [8.56, 1.13, 4.74], [9.78, 9.93, 0.24], [12.49, 4.26, 14.04], [11.41, 13.65, 6.91], [4.1, 1.43, 7.21], [1.1, 12.75, 9.02], [9.62, 12.95, 12.34]], "Ge": [[0.76, 6.31, 13.11], [11.04, 4.15, 4.22], [8.33, 3.44, 2.3], [8.05, 7.43, 2.87], [6.82, 8.78, 8.53], [4.27, 12.84, 9.16], [13.38, 9.59, 0.0], [3.48, 1.69, 2.94], [12.97, 6.23, 10.17], [12.7, 12.51, 12.46], [7.19, 9.5, 5.52], [3.75, 13.47, 5.09], [5.59, 2.9, 0.3], [6.05, 7.9, 11.35], [1.59, 11.85, 13.39], [12.7, 2.8, 1.53], [14.19, 12.24, 5.89], [7.67, 14.1, 0.32], [11.19, 3.87, 10.95], [4.33, 10.95, 12.29], [2.02, 6.02, 6.0], [3.97, 4.89, 12.06], [9.62, 2.1, 7.97], [0.38, 9.22, 5.99], [12.87, 6.36, 6.53]], "Se": [[13.91, 7.28, 0.36], [5.79, 0.72, 1.3], [12.35, 7.69, 8.42], [9.1, 9.38, 4.08], [3.86, 4.58, 6.44], [11.68, 9.72, 1.69], [2.68, 14.33, 10.04], [7.1, 7.37, 6.65], [8.17, 8.39, 10.42], [3.08, 6.55, 13.51], [7.68, 3.91, 14.43], [0.3, 13.64, 12.52], [4.65, 8.44, 9.51], [0.62, 14.11, 7.02], [2.13, 10.33, 11.64], [8.99, 13.25, 2.17], [2.78, 4.67, 10.01], [11.81, 1.63, 7.11], [13.12, 3.94, 9.57], [9.87, 5.43, 2.52], [0.35, 4.01, 13.43], [11.2, 12.95, 14.21], [5.57, 12.32, 3.83], [13.28, 4.16, 3.42], [4.2, 4.02, 1.92], [11.49, 2.45, 12.82], [13.35, 7.84, 4.76], [12.23, 12.95, 4.75], [5.82, 11.99, 10.71], [0.44, 7.28, 10.97], [10.82, 5.24, 6.31], [2.21, 13.73, 2.91], [1.69, 2.63, 4.25], [5.61, 2.61, 8.66], [6.22, 5.57, 11.73], [13.67, 10.61, 7.55], [0.16, 4.76, 6.75], [11.16, 6.14, 11.7], [8.57, 0.65, 12.84], [4.26, 2.64, 12.81], [1.14, 10.91, 4.5], [2.82, 11.29, 8.13], [9.16, 3.55, 9.78], [2.09, 8.07, 7.19], [8.51, 7.89, 0.54], [7.09, 11.95, 14.02], [5.08, 1.28, 4.86], [10.44, 1.87, 1.78], [3.79, 12.47, 14.03], [14.21, 1.01, 1.32], [5.97, 5.69, 2.58], [5.51, 13.92, 7.48], [0.6, 10.99, 0.89], [4.8, 9.0, 2.71], [2.29, 6.39, 3.65], [8.2, 2.93, 6.25], [5.54, 9.14, 13.29], [8.7, 0.0, 8.53], [7.35, 10.85, 7.52], [12.93, 10.12, 12.19], [11.44, 13.43, 10.7]]}}, "density": {"method": "The volume that VASP's r²SCAN+rVV10 gave after the learned potential's quench.", "known_error": "It was about 4% under the measured density in 32 chalcogenide glasses and films.", "g_per_cm3": 4.22}, "thermal_conductivity": {"method": "Calculated by the harmonic theory of Allen and Feldman, in r²SCAN+rVV10 without spin, by our plane-wave PAW DFT code. That relaxed the cell's atoms again at its volume, to 0.003 eV/Å, and found its force constants by perturbation theory, at 300 eV and Γ. They were interpolated to 4×4×4 wavevectors, with the long-ranged forces of the Born charges. A mode's diffusivity sums its couplings to the others by the heat flux, and we gave that sum's delta function a Gaussian's standard deviation of 0.42 meV, which is four spacings of the lower half of the modes. The modes have Bose–Einstein statistics, and the structure is frozen at every temperature. Anharmonicity, the long free paths of sound waves, any electrons' heat and a film's interfaces are left out.", "known_error": "It usually reads low, and it failed its check on changes. For about 35 chalcogenide glasses and films at room temperature, it gave a median of about 0.75 of the measured value, and 0.6 to 1.15 for eight in ten. Most bulk selenides read about 0.7, as did Ge₂Sb₂Te₅, the best-measured film, while one laboratory's films and two Te-rich glasses mostly read high. It followed the changes among bulk Ge–Ga–Se glasses, but among like tellurides it did worse than assuming none. Other temperatures are unchecked, and many such glasses soften or crystallise below 600 K.", "at_300_k_w_per_m_k": 0.155, "along_x_y_and_z_at_300_k_w_per_m_k": [0.161, 0.164, 0.139], "by_temperature_w_per_m_k": {"100 K": 0.137, "150 K": 0.147, "200 K": 0.151, "250 K": 0.153, "300 K": 0.155, "400 K": 0.156, "500 K": 0.157, "600 K": 0.157}}, "dielectric_response": {"method": "Perturbation theory in r²SCAN+rVV10 by our DFT code, on one shifted k-point, with the ions' part from the harmonic modes at Γ. One soft mode can dominate that part in a cell.", "known_error": "These weren't checked against measurements, and defect levels in a quenched cell's gap can inflate them. In 99 chalcogenide cells the electronic constant was a median 6% above that of a method in VASP, and the static one 9%.", "electronic_dielectric_constant": 7.17, "static_dielectric_constant": 11.4, "mean_born_charges_e": {"As": 1.43, "Ge": 2.37, "Se": -1.3}}, "run_times": ["r²SCAN+rVV10 relaxation, perturbation theory with a field and Allen–Feldman sums in our DFT code (100 atoms): 1,064 s on 16 vCPUs (AMD EPYC)."]}